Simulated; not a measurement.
{"formula": "C12H14ClNO2S", "space_group": "P-1", "property": "refractive index and optical absorption", "method": {"name": "r²SCAN+rVV10 by independent particles, moved to HSE06's gap, without excitons, local fields, phonons or spin–orbit coupling", "program": "dft", "known_error": "In our tests on three crystals of molecules or rare-gas atoms the refractive index was 6 to 9% too high, partly because their relaxed cells are denser than the measured ones."}, "notes": ["Local fields, which are strong in a molecule or a molecular ion, would lower the index most along its bonds, and can halve the birefringence, though they hardly changed a carbonate's.", "The onsets rest on HSE06's gap, which is too narrow in such crystals, and leave out excitons, which lower a real edge and so take back much of that error, or reverse it. In our two tests, that gap lay 0.3 and 0.4 eV above the measured edge of absorption.", "Coordinates of k are in the reciprocal axes of the conventional cell.", "The remaining notes are on the crystal's structure and ground state.", "In a crystal of molecules, the gap in r²SCAN+rVV10 was typically 35 to 45% narrower than by G₀W₀ in our tests."], "structure": {"cell": {"a": 7.757, "b": 9.328, "c": 9.834, "alpha": 69.26, "beta": 75.26, "gamma": 69.88}, "sites": [["C", "2i", 0.0428, 0.0876, 0.1965], ["C", "2i", 0.0476, 0.2019, 0.3805], ["C", "2i", 0.1261, 0.641, 0.176], ["C", "2i", 0.138, 0.7946, 0.5649], ["C", "2i", 0.1434, 0.9037, 0.7488], ["C", "2i", 0.1373, 0.1416, 0.2614], ["C", "2i", 0.1447, 0.3449, 0.642], ["C", "2i", 0.1524, 0.2635, 0.4436], ["C", "2i", 0.2028, 0.5599, 0.0569], ["C", "2i", 0.2356, 0.8462, 0.6298], ["C", "2i", 0.3993, 0.4072, 0.7505], ["C", "2i", 0.4493, 0.2566, 0.877], ["H", "2i", 0.1102, 0.0415, 0.1036], ["H", "2i", 0.1076, 0.6049, 0.9767], ["H", "2i", 0.11, 0.7695, 0.1351], ["H", "2i", 0.2061, 0.7492, 0.4718], ["H", "2i", 0.2083, 0.588, 0.2655], ["H", "2i", 0.2262, 0.4312, 0.1043], ["H", "2i", 0.2823, 0.1372, 0.2214], ["H", "2i", 0.2755, 0.4954, 0.7822], ["H", "2i", 0.3347, 0.5838, -0.0011], ["H", "2i", 0.3334, 0.2042, 0.923], ["H", "2i", 0.381, 0.8397, 0.5907], ["H", "2i", 0.4303, 0.8324, 0.1593], ["H", "2i", 0.4831, 0.2836, 0.9648], ["H", "2i", 0.4886, 0.5355, 0.2935], ["O", "2i", 0.0584, 0.3806, 0.7653], ["O", "2i", 0.3062, 0.2814, 0.3804], ["N", "2i", 0.0622, 0.2992, 0.5723], ["S", "2i", 0.3691, 0.3677, 0.5907], ["Cl", "2i", 0.2658, 0.9645, 0.8336]], "relaxed_in": "r²SCAN+rVV10", "starting_structure": "a measured one from the Crystallography Open Database"}, "values": {"refractive_index_at_long_wavelengths": 1.77, "electronic_permittivity": 3.12, "refractive_index_at_589_nm": 1.82, "refractive_index_at_589_nm_by_polarisation": {"at 45° from b": 1.55, "at 52° from a": 1.82, "at 39° from a": 2.05}, "birefringence_at_long_wavelengths": 0.427, "birefringence_at_589_nm": 0.5, "abbe_number": 20, "onset_of_direct_absorption_at_1_per_μm_eV": 4.11, "onset_above_band_gap_eV": 0.1, "onset_of_direct_absorption_at_10_per_μm_eV": 4.13, "direct_absorption_at_589_nm_per_μm": 0, "efficiency_of_an_ideal_solar_cell_0.5_μm_thick_by_direct_absorption_percent": 0.0}, "ground_state": {"method": "r²SCAN+rVV10", "program": "dft", "energy_above_hull_meV_per_atom": 219, "magnetic_order": "none"}, "notes_on_the_results": {"notes": ["Every transition is moved up by 0.87 eV, which makes the least direct gap 4.11 eV, as in HSE06. The band gap in HSE06 is 4.02 eV, and without phonons nothing is absorbed between the two.", "The transition across r²SCAN+rVV10's least direct gap, at the zone-boundary point k = (0.5, 0.5, 0.5), is forbidden or nearly so: its Kane energy 2|p|²/m is under 0.01 eV. The first transition at that point whose mean Kane energy is 1 eV or more lies 0.13 eV higher. But absorption is strong just above that gap, so the transition across the least direct gap doesn't describe the edge.", "Some polarisation reaches 1 per μm at 4.11 eV, and at 4.53 eV all of them do, a spread of 0.41 eV. The first polarisation lies at 36° from a and the last at 49° from b, 87° apart.", "Up to 11 eV, the mean ε₂, smoothed by 0.1 eV, has 6 peaks, of which the lowest in energy and the most prominent are 2.9 at 4.3 eV, 3.0 at 4.6 eV, 2.1 at 5.4 eV and 2.8 at 6.2 eV."]}, "run_times": {"this_property": ["HSE06 single point with band energies (62 atoms, 12 k-points, bands at 6 k-points): 34 s on 32 vCPUs (Intel Xeon).", "r²SCAN+rVV10 single point with independent-particle optics (62 atoms, 36 k-points, 242 bands, k·p interpolation between the k-points): 29 s on 16 vCPUs (AMD EPYC).", "r²SCAN+rVV10 single point with independent-particle optics (62 atoms, 36 k-points, 1 k-point for the optics, 87 empty bands): 52 s on 16 vCPUs (Intel Xeon).", "Together these used 40 vCPU-minutes."]}}